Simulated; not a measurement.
{"formula": "Sm2O2(CN2)", "space_group": "P-3m1", "property": "point defect", "of": {"defect": "O on N's site"}, "method": {"name": "DD-RSH-CAM supercell at one k-point, with the atoms held where r²SCAN left them after a search in PBEsol, and corrected for its size", "program": "VASP 6.6.1, with our DFT code for the band gap and the permittivities, and pydefect 0.10.1 for the correction"}, "notes": ["Charges from +1 to −3 were calculated, in a supercell of 63 atoms whose images lie 10.6 Å apart. There, at one mean-value k-point, away from Γ, VASP relaxed 18 defect structures with PBEsol, and then, with r²SCAN, the best at each charge that the defect held. A relaxation stops, often at its first step in the second functional, once it is predicted to gain under 4 meV more in the first or 8 meV in the second, and that gain is counted. One that runs out of steps may have up to 50 meV left. The size correction (after Kumagai and Oba) uses a static permittivity of 10.5 to 12.1 by axis.", "VASP then ran DD-RSH-CAM on five of the defect's structures and on the perfect cell, with the atoms held. Those are the states that were stable in r²SCAN or might become so, and the hybrid hasn't tested any other charge. The valence-band top is the perfect cell's highest level, moved by r²SCAN's step from its k-point to the true top, and the gap of 6.1 eV is DD-RSH-CAM's by our DFT code. The 4f electrons of Sm are held in the core, so any band edge, level or trapping that they would bring is left out. DD-RSH-CAM's share of exact exchange falls from 100% at short range to 26% at long range, which is the inverse of the crystal's electronic permittivity, and is half way between at 0.4 Å.", "Only the nearest neighbours are listed, so longer bonds may be left out.", "The remaining notes are on the crystal's structure and ground state.", "Sm is calculated as trivalent, with its 4f electrons held in the core, so their moment and levels are left out. Its PAW file is pslibrary's, regenerated with an added f projector that was set by agreement with VASP.", "Sm's empty 4f level may really lie below the conduction band, and narrow the gap.", "The gap in r²SCAN is usually too narrow, unless a real 4f level lies inside it."], "caution": "Some of these results are doubtful; see the notes after them.", "structure": {"cell": {"a": 3.828, "c": 8.269}, "sites": [["Sm", "2d", "1/3", "2/3", 0.3207], ["C", "1a", 0, 0, 0], ["O", "2d", "1/3", "2/3", 0.6031], ["N", "2c", 0, 0, 0.1485]], "relaxed_in": "r²SCAN", "starting_structure": "a calculated one from the Materials Project"}, "values": {"host_band_gap_eV": 6.1, "stable_charges": [1, -1, -2, -3], "transition_levels": [{"charges": "+1/-1", "above_valence_band_eV": 3.89, "below_conduction_band_eV": 2.21}, {"charges": "-1/-2", "above_valence_band_eV": 5.79, "below_conduction_band_eV": 0.31}, {"charges": "-2/-3", "above_valence_band_eV": 6.01, "below_conduction_band_eV": 0.08}]}, "ground_state": {"method": "r²SCAN", "program": "our DFT code", "energy_above_hull_meV_per_atom": 0, "magnetic_order_without_4f_moments": "none"}, "notes_on_the_results": {"notes": ["As the Fermi level rises through the gap, the defect's charge goes from +1 to −1, then −2, then −3. (+1/−1) lies 3.89 eV above the valence-band top and 2.21 eV below the conduction-band bottom. It takes more than one electron at once (negative U), and there the charge 0 lies 0.63 eV higher. (−1/−2) lies 5.79 eV above the valence-band top and 0.31 eV below the conduction-band bottom. (−2/−3) lies 6.01 eV above the valence-band top and 0.08 eV below the conduction-band bottom.", "Counting from the valence-band top, the study from r²SCAN's energies, in HSE06's gap of 5.0 eV, has (+1/−1) at 3.06 eV. That puts (+1/−1) 1.99 eV below HSE06's conduction-band bottom.", "At a charge of +1, it has 1 C at 1.22 Å, where N had 1 C at 1.23 Å. At a charge of −1, it has 3 Sm at 2.23 Å and 1 C at 2.46 Å, where N had 1 C at 1.23 Å, and lies 0.6 Å off the site, and one C atom has moved 1.0 Å away from the defect's site. At a charge of −2, with one unpaired electron and 64% of the atoms' spin on six Sm and one C, it has 3 Sm at 2.23 Å, 1 C at 2.51 Å and 1 O at 2.70 Å, where N had 1 C at 1.23 Å, and lies 0.6 Å off the site, and one C atom has moved 1.0 Å away from the defect's site. At a charge of −3, it has 3 Sm at 2.23 Å, 1 C at 2.54 Å and 1 O at 2.70 Å, where N had 1 C at 1.23 Å, and lies 0.6 Å off the site, and one C atom has moved 1.1 Å away from the defect's site.", "At a charge of −3, DD-RSH-CAM leaves a force of 1.8 eV/Å, net of any in the perfect cell, on an atom, so that state might gain up to some tenths of an eV by relaxing.", "That near the conduction-band bottom, and at so high a charge, (−2/−3) may not lie in the gap at all, given the error of the correction for the cell's size.", "The charge −2 is stable by only 0.11 eV, which is within this method's error, so it may not be stable at all. In our tests on nine oxides of Zn, Cd or main-group metals, DD-RSH-CAM's gap was always wider than the measured one, by 0.7 eV on average. So this gap may be too wide, and levels may lie nearer one edge or both than is given."], "on_the_method": {"known_error": "This sort of defect wasn't checked systematically, but donors' levels deeper than 0.1 eV were 0.4 eV from measured ones on average, and anion vacancies' 0.2 eV."}}, "run_times": {"this_property": ["Our DFT code, r²SCAN DFPT permittivity and Born charges with their ground state (7 atoms, 108 k-points, 144-point k-mesh for the field's response in a reduced basis, 400-point k-mesh for the sum of the electric susceptibility): 72 s on 4 vCPUs (AMD EPYC).", "Our DFT code, RPA@r²SCAN dielectric matrix at one q-point with its ground state (7 atoms, 4 k-points, 942 empty bands, 150 eV screening cutoff): 7 s on 16 vCPUs (Intel Xeon).", "Our DFT code, DD-RSH-CAM single point (7 atoms, 75 k-points): 18 s on 16 vCPUs (Intel Xeon).", "Our DFT code, DD-RSH-CAM's screened stand-in single point with band energies (7 atoms, 75 k-points, bands at 2 k-points): 17 s on 16 vCPUs (AMD EPYC).", "Our DFT code, r²SCAN single point (7 atoms, 108 k-points): 4 s on 4 vCPUs (Intel Xeon).", "Our DFT code, HSE06 single point with band energies (7 atoms, 75 k-points, bands at 2 k-points): 15 s on 16 vCPUs (Intel Xeon).", "Our DFT code, r²SCAN single point with band energies (7 atoms, 243 k-points, bands at 4 k-points): 6 s on 4 vCPUs (Intel Xeon).", "Our DFT code, r²SCAN DFPT Γ-point phonons, permittivity and Born charges with their ground state (7 atoms, 108 k-points, 144-point k-mesh for the field's response in a reduced basis, 400-point k-mesh for the sum of the electric susceptibility): 2.1 min on 4 vCPUs (AMD EPYC).", "pydefect, finite-size charge corrections, 24 runs: 2 to 3 s each on 4 vCPUs, summing to 55 s.", "Its runs, timed or not, include those on the perfect crystal, and the semilocal search for the defect's structures."]}}